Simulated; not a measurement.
{"formula": "Pb2MoO5", "space_group": "C2/m", "property": "phonon spectrum", "method": {"name": "harmonic phonons by finite displacements in r²SCAN", "program": "The DFT code for the forces and phonopy 4.13 for the interpolation, with our own scripts for the force constants and sums", "known_error": "In our tests of r²SCAN on insulators without moments, the highest optical frequency at Γ, without any longitudinal shift, was typically 1.3% from the measured one (91 crystals) and the entropy at 298 K 1.2% (62), with nine in ten within about 6 and 4%, but one soft polar mode was 30% too low."}, "notes": ["The force constants are from frozen waves at 6 distinct wavevectors, on a superlattice that is at least 11 Å across.", "The LO–TO splitting is from Born charges and ε∞ found by perturbation theory with r²SCAN.", "The optical frequencies at Γ are without the shift of the longitudinal modes.", "The sums over the modes are given whether or not the crystal survives to each temperature, and leave out anharmonicity and thermal expansion.", "An instability between the calculated wavevectors could be missed, as could a weak one to a uniform strain.", "The Debye temperature is that of a Debye spectrum with the same mean frequency, and can lie far from the usual one, which rests on the sound waves.", "The dispersion's lines are in the reciprocal axes of the conventional cell, and run from Γ up to the wave that doubles the primitive cell. A point with * is interpolated, which is least sure for the lowest branches, and can make a real mode imaginary. At ζ = 0 the longitudinal modes have their shift for that direction.", "Wavevectors q are in the reciprocal axes of the conventional cell.", "The vibrations are calculated without spin–orbit coupling, which can shift them with such heavy atoms.", "The remaining notes are on the crystal's structure and ground state.", "In a wide-gap oxide of Ti, V, Nb, Ta, Mo or W, the gap in r²SCAN is typically 0 to 15% below the measured edge of absorption, by our tests."], "values": {"has_imaginary_modes": false, "highest_frequency_cm-1": 917, "optical_frequencies_at_gamma_cm-1": [35, 40, 50, 52, 62, 67, 68, 72, 77, 80, 86, 91, 94, 94, 99, 107, 109, 130, 134, 134, 147, 277, 289, 292, 293, 296, 310, 316, 316, 318, 322, 336, 346, 349, 388, 408, 475, 781, 802, 808, 808, 809, 815, 912, 912], "highest_longitudinal_frequency_at_gamma_cm-1": 917, "frequencies_at_zone_boundary_cm-1": {"q = (0, 0, 1/2)": [16, 29, 37, 46, 48, 53, 58, 59, 68, 71, 72, 85, 86, 86, 86, 97, 98, 99, 101, 116, 133, 146, 151, 167, 276, 285, 294, 300, 301, 302, 312, 314, 324, 324, 336, 339, 349, 396, 460, 460, 786, 801, 810, 813, 815, 874, 913, 916], "q = (1, 0, 0)": [22, 23, 37, 37, 52, 54, 59, 63, 68, 70, 72, 75, 77, 85, 86, 101, 103, 114, 114, 114, 127, 137, 148, 155, 277, 280, 297, 305, 307, 307, 312, 312, 326, 331, 333, 343, 344, 378, 447, 473, 779, 785, 809, 815, 845, 892, 908, 908], "q = (1/2, 1/2, 0)": [22, 31, 46, 48, 51, 59, 60, 60, 72, 73, 78, 79, 89, 91, 99, 100, 105, 113, 117, 121, 131, 131, 140, 146, 277, 286, 298, 301, 303, 312, 316, 319, 327, 335, 346, 347, 389, 406, 426, 433, 779, 781, 808, 810, 847, 868, 906, 909], "q = (1, 0, 1/2)": [23, 32, 34, 48, 56, 59, 61, 63, 68, 73, 75, 81, 85, 86, 91, 101, 104, 106, 114, 132, 133, 143, 166, 170, 275, 286, 295, 297, 299, 304, 312, 319, 321, 323, 338, 338, 346, 411, 414, 462, 785, 806, 808, 815, 851, 878, 908, 913], "q = (1/2, 1/2, 1/2)": [34, 45, 49, 53, 57, 59, 59, 62, 70, 75, 77, 79, 88, 98, 102, 104, 110, 120, 127, 130, 133, 143, 160, 164, 287, 288, 290, 295, 297, 302, 314, 317, 323, 333, 337, 352, 395, 404, 413, 413, 791, 797, 810, 814, 850, 862, 907, 909]}, "dispersion_cm-1": {"(ζ, 0, 0)": {"ζ = 0": [0, 0, 0, 35, 40, 50, 52, 62, 68, 71, 73, 77, 80, 88, 91, 94, 99, 107, 109, 130, 131, 134, 135, 147, 277, 289, 292, 296, 296, 314, 316, 317, 318, 326, 336, 346, 349, 388, 447, 475, 781, 802, 808, 808, 815, 888, 912, 913], "ζ = 1/2*": [16, 16, 32, 38, 41, 48, 54, 66, 67, 72, 74, 76, 78, 81, 89, 105, 107, 107, 109, 122, 130, 132, 143, 149, 274, 286, 296, 299, 302, 312, 313, 315, 322, 326, 336, 345, 346, 383, 447, 475, 781, 788, 808, 815, 830, 890, 909, 912], "ζ = 1": [22, 23, 37, 37, 52, 54, 59, 63, 68, 70, 72, 75, 77, 85, 86, 101, 103, 114, 114, 114, 127, 137, 148, 155, 277, 280, 297, 305, 307, 307, 312, 312, 326, 331, 333, 343, 344, 378, 447, 473, 779, 785, 809, 815, 845, 892, 908, 908]}, "(0, ζ, 0)": {"ζ = 0": [0, 0, 0, 35, 40, 50, 62, 67, 68, 72, 77, 80, 86, 89, 91, 94, 94, 101, 107, 109, 130, 134, 139, 147, 289, 289, 292, 293, 297, 310, 317, 318, 322, 336, 346, 349, 387, 388, 408, 475, 781, 802, 808, 809, 815, 864, 912, 912], "ζ = 1/2*": [19, 31, 45, 50, 51, 58, 61, 66, 70, 70, 75, 78, 81, 89, 98, 103, 110, 114, 117, 120, 131, 135, 140, 145, 275, 291, 292, 302, 306, 311, 315, 323, 323, 336, 347, 347, 387, 409, 422, 435, 779, 781, 809, 812, 845, 868, 907, 909], "ζ = 1": [22, 23, 37, 37, 52, 54, 59, 63, 68, 70, 72, 75, 77, 85, 86, 101, 103, 114, 114, 114, 127, 137, 148, 155, 277, 280, 297, 305, 307, 307, 312, 312, 326, 331, 333, 343, 344, 378, 447, 473, 779, 785, 809, 815, 845, 892, 908, 908]}, "(0, 0, ζ)": {"ζ = 0": [0, 0, 0, 35, 40, 50, 52, 62, 67, 68, 72, 77, 80, 91, 91, 94, 99, 107, 109, 115, 130, 134, 146, 147, 277, 289, 292, 293, 296, 316, 316, 317, 318, 322, 336, 346, 349, 400, 457, 475, 781, 808, 808, 809, 815, 873, 912, 917], "ζ = 1/4*": [12, 15, 34, 36, 46, 48, 55, 62, 64, 67, 73, 81, 82, 90, 94, 96, 100, 102, 108, 108, 134, 140, 146, 159, 277, 288, 291, 297, 299, 307, 313, 316, 317, 327, 335, 346, 347, 398, 457, 468, 784, 803, 809, 813, 814, 874, 912, 917], "ζ = 1/2": [16, 29, 37, 46, 48, 53, 58, 59, 68, 71, 72, 85, 86, 86, 86, 97, 98, 99, 101, 116, 133, 146, 151, 167, 276, 285, 294, 300, 301, 302, 312, 314, 324, 324, 336, 339, 349, 396, 460, 460, 786, 801, 810, 813, 815, 874, 913, 916]}}, "density_of_states": {"bin_width_cm-1": 50, "percent_of_modes": [9, 23, 15, 2, 0, 8, 17, 3, 4, 1, 0, 0, 0, 0, 0, 3, 7, 2, 4]}, "mean_frequency_cm-1": 296, "mean_frequency_by_element_cm-1": {"Pb": 80, "Mo": 284, "O": 384}, "debye_temperature_of_the_mean_frequency_K": 567, "widest_gap_cm-1": 302, "branch_groups": [{"branches": 24, "range_cm-1": [0, 170], "kinetic_energy_percent": {"Pb": 49, "O": 36, "Mo": 15}}, {"branches": 16, "range_cm-1": [270, 475], "kinetic_energy_percent": {"O": 92}}, {"branches": 6, "range_cm-1": [777, 895], "kinetic_energy_percent": {"O": 79, "Mo": 21}}, {"branches": 2, "range_cm-1": [906, 917], "kinetic_energy_percent": {"O": 99}}], "zero_point_energy_meV_per_atom": 55.0, "vibrational_free_energy_meV_per_atom": {"50 K": 54, "100 K": 49, "200 K": 31, "298 K": 3, "600 K": -118, "1000 K": -335}, "vibrational_entropy_J_per_K_mol_atoms": {"50 K": 5.4, "100 K": 12.4, "200 K": 22.9, "298 K": 30.4, "600 K": 45.7, "1000 K": 57.9}, "isochoric_heat_capacity_J_per_K_mol_atoms": {"50 K": 7.8, "100 K": 12.5, "200 K": 17.6, "298 K": 20.2, "600 K": 23.3, "1000 K": 24.3}, "isochoric_specific_heat_at_298_K_J_per_g_K": 0.274, "mean_on_site_force_constant_N_per_m": {"Pb": 112, "Mo": 944, "O": 208}, "rms_displacement_along_one_axis_at_298_K_Å": {"Pb": 0.122, "Mo": 0.112, "O": 0.16}, "rms_displacement_along_one_axis_at_0_K_Å": {"Pb": 0.037, "Mo": 0.04, "O": 0.073}, "rms_displacement_by_axis_at_298_K_Å": {"Pb": {"a": 0.116, "b": 0.131, "c": 0.118}, "Mo": {"a": 0.098, "b": 0.118, "c": 0.113}, "O": {"a": 0.145, "b": 0.17, "c": 0.163}}}, "measured": ["Measured: heat capacity 172 J/(mol K) (powder, 298.15 K, thermal relaxation calorimetry).", "Measured: heat capacity 172 J/(mol K), or 21.5 J/(K·mol of atoms) (powder, 298.15 K, thermal relaxation calorimetry).", "Measured: standard entropy 245 J/(mol K) (powder, 298.15 K, integrated low-temperature heat capacity)."], "structure": {"cell": {"a": 14.26, "b": 5.818, "c": 7.358, "beta": 113.52}, "sites": [["Pb", "4i", 0.0122, 0, 0.2545], ["Pb", "4i", 0.364, 0, 0.8868], ["Mo", "4i", 0.3312, 0, 0.3395], ["O", "4g", 0, 0.247, 0], ["O", "4i", 0.2008, 0, 0.3031], ["O", "4i", 0.4102, 0, 0.599], ["O", "8j", 0.1449, 0.2578, 0.7795]], "relaxed_in": "r²SCAN", "starting_structure": "a measured one from the Crystallography Open Database"}, "ground_state": {"method": "r²SCAN", "program": "dft", "energy_above_hull_meV_per_atom": 0, "magnetic_order": "none"}, "notes_on_the_results": {"notes": ["The zone's boundary is listed only where a wave doubles the cell. The softest mode there has 87% of its kinetic energy on Pb, and moves the atoms mostly along b. Pb moves furthest."]}, "run_times": {"this_property": ["r²SCAN single point, 31 runs (16 atoms, 64 k-points): 20 to 42 s each on 4 vCPUs (AMD EPYC), summing to 17 min.", "r²SCAN single point, 94 runs (32 atoms, 32 k-points): 21 to 50 s each on 16 vCPUs, summing to 40 min.", "r²SCAN DFPT permittivity and Born charges with their ground state (16 atoms, 36 k-points, further k-points of its own for the field's response): 18 s on 4 vCPUs (AMD EPYC 9R45).", "phonopy, phonon spectrum and thermal properties from given force constants (16 atoms): 7 s on 4 vCPUs (AMD EPYC).", "phonopy, phonon density of states from given force constants (16 atoms): 4 s on 4 vCPUs (AMD EPYC).", "phonopy, phonon dispersion from given force constants (16 atoms): 2 s on 4 vCPUs (AMD EPYC).", "Together these used 12 vCPU-hours."]}}